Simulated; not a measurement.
{"formula": "BaRhBiSb", "space_group": "P4/nmm", "property": "relaxed structure and formation energy", "method": {"name": "r²SCAN+rVV10", "program": "dft", "known_error": "On compounds with a large volume per atom in our tests, it missed measured formation enthalpies by 0.06 eV per atom and volumes by 1.7% on average. Its competing phases and elements may have used any of our builds. Put on one zero, their energies agreed within 0.13 meV per atom in nine of ten, but about one magnetic run in fifty ended in another state."}, "notes": ["A learned potential took the relaxation's first steps, and DFT finished it. No distortion of lower symmetry was looked for, except any that an order of spins or orbitals brings, so the crystal may be unstable against one.", "The hull is built from a list of measured and predicted phases of these elements, in the same method. Most of those were relaxed by a learned potential and then loosely by DFT, which in a few left the potential's cell as it was.", "In our tests the cohesive energies of 22 transition metals missed by 0.4 eV per atom on average, and a compound carries its elements' errors in proportion.", "Without spin–orbit coupling, which lowers free atoms of Tl, Pb, Bi and Po, the cohesive energy is too high.", "The states at the Fermi level are averaged over about 0.1 eV.", "The formation energy is relative to bcc Ba, fcc Rh, rhombohedral Bi and rhombohedral Sb.", "Our list of phases has no other structure of this formula, so none was compared."], "caution": "Some of these results are doubtful; see the notes after them.", "structure": {"origin_choice": 2, "cell": {"a": 4.519, "c": 11.642}, "sites": [["Ba", "2c", 0.25, 0.25, 0.2527], ["Rh", "2a", 0.75, 0.25, 0], ["Bi", "2b", 0.75, 0.25, 0.5], ["Sb", "2c", 0.25, 0.25, 0.8866]], "relaxed_in": "r²SCAN+rVV10", "before_relaxation": {"source": "a calculated one from the Alexandria database", "space_group": "P4/nmm", "origin_choice": 2, "cell": {"a": 4.599, "c": 11.698}, "sites": [["Ba", "2c", 0.25, 0.25, 0.2503], ["Rh", "2a", 0.75, 0.25, 0], ["Bi", "2b", 0.75, 0.25, 0.5], ["Sb", "2c", 0.25, 0.25, 0.8889]]}}, "values": {"formation_energy_eV_per_atom": -0.766, "energy_above_hull_meV_per_atom": 58, "cohesive_energy_eV_per_atom": 4.11, "band_gap_eV": 0.0, "states_at_fermi_level_per_eV_per_atom": 0.71, "unenhanced_sommerfeld_coefficient_mJ_per_K2_per_mol_of_atoms": 1.67, "density_g_per_cm3": 7.97, "volume_Å3_per_atom": 29.72, "magnetic_order": "ferromagnetic", "kind_of_order_is_decided_in_this_method": false, "net_moment_μB_per_formula_unit": 0.31, "formation_energy_with_spin_orbit_eV_per_atom": -0.768, "band_gap_with_spin_orbit_eV": 0.0, "states_at_fermi_level_with_spin_orbit_per_eV_per_atom": null, "dimensions_of_bonding": 3, "is_polar": false, "nearest_neighbours_Å": {"Rh–Sb": 2.62, "Bi–Bi": 3.2, "Ba–Sb": 3.58}, "neighbours": {"Ba": "4 Sb at 3.58 Å, 4 Bi at 3.66 Å and 4 Rh at 3.71 Å [1 more Sb at 4.26 Å]", "Rh": "4 Sb at 2.62 Å, 4 Rh at 3.20 Å and 4 Ba at 3.71 Å", "Bi": "4 Bi at 3.20 Å and 4 Ba at 3.66 Å", "Sb": "4 Rh at 2.62 Å and 4 Ba at 3.58 Å [1 more Ba at 4.26 Å]"}, "lowest_mixture_of_other_formulas": [{"formula": "Ba2Bi3", "space_group": "Immm", "share_of_atoms": 0.417, "formation_energy_eV_per_atom": -0.952, "structure_is_from": "the Materials Project"}, {"formula": "BaRh2Sb2", "space_group": "C2/c", "share_of_atoms": 0.417, "formation_energy_eV_per_atom": -0.811, "structure_is_from": "our own calculations"}, {"formula": "RhSb", "space_group": "Pnma", "share_of_atoms": 0.167, "formation_energy_eV_per_atom": -0.535, "structure_is_from": "the Materials Project"}], "energy_above_that_mixture_meV_per_atom": 58}, "notes_on_the_results": {"notes": ["The values with spin–orbit coupling rest on a further run, with no atom moved and the spins started along c. All the others leave it out. Its states at the Fermi level have no value with spin–orbit coupling, since the further runs, on their own k-points, don't agree well enough with the ground state.", "Another state ties with parallel spins, which are shown by convention.", "The magnetic order is undecided, since the lowest states are too close to rank with confidence. DFT often gives a metal weak moments that the real one lacks, so this one's may not be real."]}, "run_times": {"relaxation_and_ground_state": ["The learned potential PET-MAD, first guess at the structure, which DFT may not use (8 atoms): 14 s on 4 vCPUs (AMD EPYC).", "r²SCAN+rVV10 single point, 6 runs (8 atoms): from 14 s (128 k-points, light settings) to 44 s (128 k-points, spin-polarised, light settings) on 4 vCPUs (Intel Xeon), summing to 2.7 min.", "r²SCAN+rVV10 single point, 9 runs (spin-polarised): from 5 s (16 atoms, 64 k-points, light settings) to 41 s (16 atoms, 256 k-points) on 16 vCPUs, summing to 2.7 min.", "r²SCAN+rVV10 relaxation, 2 runs (8 atoms): 16 s (512 k-points, 4 steps) and 20 s (144 k-points, spin-polarised, 5 steps) on 16 vCPUs (Intel Xeon).", "r²SCAN+rVV10 single point with band energies (8 atoms, 512 k-points, bands at 111 k-points, spin-polarised): 31 s on 16 vCPUs (Intel Xeon).", "r²SCAN+rVV10 single point with density of states (8 atoms, 147 k-points, 1,176-point k-mesh for the density of states, spin-polarised): 14 s on 16 vCPUs (Intel Xeon).", "r²SCAN+rVV10+SOC single point with density of states (8 atoms, 147 k-points, 1,176-point k-mesh for the density of states): 30 s on 16 vCPUs (AMD EPYC).", "Together these used 85 vCPU-minutes."]}}